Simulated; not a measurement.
{"material": "amorphous SiO₂/largely crystalline HfO₂ with an oxide layer of 50% In and 50% Mo", "family": "dipole layers between amorphous silica and largely crystalline hafnia", "design": {"dopant": "Mo", "codopant": "In", "share": 50}, "added_cations_1e14_per_cm2": {"In": 3.63, "Mo": 3.63}, "method": "Learned potentials made this structure. NEP89 quenched the two films, and PET-MAD relaxed them, and then, with every mass set to 25 u, melted the middle of the stack at 5000 K, held it at 3200 K for 4.5 ps, cooled it to 1400 K in 9 ps and then to 100 K, and relaxed it. r²SCAN at 500 eV (PAW, Γ point, dipole correction) then relaxed it for up to 12 steps, towards 0.12 eV/Å. Atoms tagged 0 stayed where the potentials put them, and those tagged 2 moved as one body. The undoped stacks' and crystalline oxides' values were calculated beforehand in the DFT code, with the same PAW files. A threshold shift is the vacuum step of a blank, which is the same stack with a layer of HfO₂, less this stack's.", "check_against_measurements": "This method missed its check: for six elements, differences between mean shifts were 0.32 V off, where 0.25 was allowed and predicting no change gives 0.44. That supports a large change's direction, and not its size. The other quantities are unchecked. No measured shift was compared for In. No measured shift was compared for Mo.", "limits": "There is no silicon channel, gate metal or fixed charge, and the layer was put at the interface by hand. The potentials have no explicit long-range electrostatics. PET-MAD's energies favour large dipoles more than r²SCAN's do, so it probably exaggerates differences between layers. The slab's free faces can set its gap. The melt's height is fixed by an assumed volume for each oxide, which the added thickness mostly repeats.", "note": "This is one small glass. Its step scatters from glass to glass by 0.6 to 1.2 V, depending on the layer, so only the mean of many is a prediction. A state's shares are as the DFT code divides it among the atoms, and another division would give other shares.", "zero_of_the_shifts": "The blank only adds HfO₂ to HfO₂, which should shift nothing, yet its vacuum step lies 0.26 ± 0.05 V from that of the stack with no layer, for an unknown cause. So the zero of these shifts is unsure by about that much, and those from the blank were mostly more negative than the measured ones. This layer's mean shift is negative from the blank and positive from the stack with no layer, so the calculation doesn't show which way it moves a threshold.", "threshold_shift_of_all_cells_V": {"mean": -0.236, "standard_error": 0.079, "cells": 126, "mean_from_the_stack_with_no_layer": 0.022}, "r2SCAN": {"vacuum_step_hafnia_less_silica_eV": -1.751, "slab_gap_eV": 2.757, "highest_filled_state_shares": {"Si": 0.0, "O": 0.95, "Hf": 0.04, "Mo": 0.0, "In": 0.0}, "lowest_empty_state_shares": {"Si": 0.0, "O": 0.34, "Hf": 0.01, "Mo": 0.56, "In": 0.08}, "threshold_shift_V": 0.347, "largest_force_left_eV_per_angstrom": 0.103, "dopants": {"In": {"effective_coordination_number": 5.01, "oxygen_bond_angstrom": 2.133, "share_of_its_oxygens_on_Si": 0.33, "share_of_its_oxygens_on_Hf": 0.29}, "Mo": {"effective_coordination_number": 3.88, "oxygen_bond_angstrom": 1.777, "share_of_its_oxygens_on_Si": 0.06, "share_of_its_oxygens_on_Hf": 0.29}}, "Si_O_Si_bridges": 45, "oxygens_on_one_Si": 6, "O_O_bonds": 0}, "structure_from_the_learned_potentials": {"cell_angstrom": [10.5, 10.5, 30.0], "elements": "Si O Si O O Si Si O Si O O O O Si O Si O O O O Si O Si O O Si Si Si O O O O Si O O Si O O O Si O O O Si O Si O O O O O O O Si Si O O O O O O O Si Si Si O Si O O Si O O O Hf O O O Hf Hf O Hf O O O O O O O O O O Hf O O O Hf O O O Hf O O O O O Hf O O O Hf O Hf O Hf Hf O Hf O O O O O Hf Hf O Hf Hf O O O Hf O Hf Hf O O Hf O O O Hf O Hf Hf Mo O O In Mo O O O O O O O In O O O Mo In Mo O O O In O O O", "tags": "00001100011011111111101000011110101011010100110101001100111000000000110012211121221212212221111111212211222122122122121112221111221221122122211111111111111111111111111111", "positions_angstrom": [[4.75, 7.036, 8.702], [2.42, 5.132, 5.956], [0.911, 1.338, 6.221], [9.968, 1.146, 5.452], [8.26, 0.987, 12.095], [7.382, 5.711, 9.352], [4.015, 5.354, 6.334], [6.361, 6.863, 8.912], [9.177, 10.267, 5.885], [10.169, 7.902, 9.804], [5.451, 0.786, 11.913], [8.077, 5.046, 8.055], [0.902, 2.889, 12.061], [4.123, 0.524, 10.966], [6.74, 4.527, 10.256], [9.088, 7.738, 10.971], [2.65, 4.162, 10.56], [9.571, 7.449, 12.489], [4.537, 0.687, 9.411], [2.083, 8.777, 9.539], [1.588, 4.712, 9.454], [4.184, 5.686, 7.943], [2.985, 8.249, 10.803], [8.884, 2.545, 8.167], [4.571, 6.675, 5.546], [6.017, 2.934, 6.309], [1.333, 4.062, 6.55], [6.862, 1.47, 11.492], [8.783, 5.684, 14.387], [6.621, 5.449, 12.77], [3.746, 9.544, 11.372], [9.097, 10.41, 7.525], [10.396, 4.118, 11.723], [2.568, 8.235, 5.565], [2.942, 1.558, 11.225], [8.727, 3.839, 7.194], [8.398, 9.194, 11.017], [6.964, 1.388, 9.874], [7.56, 3.459, 6.104], [10.027, 6.343, 13.633], [10.188, 4.301, 6.557], [6.497, 2.922, 12.207], [1.618, 2.688, 5.715], [0.97, 7.788, 8.918], [1.593, 6.28, 9.044], [9.356, 0.002, 11.359], [4.386, 8.223, 7.642], [8.797, 3.921, 11.895], [6.209, 0.022, 7.561], [9.782, 0.732, 9.956], [0.701, 8.116, 7.383], [10.209, 9.089, 5.365], [0.119, 4.479, 10.144], [2.517, 3.03, 11.76], [6.171, 10.5, 5.931], [0.667, 1.459, 7.821], [8.27, 6.441, 10.494], [3.467, 3.39, 12.998], [4.108, 7.251, 10.158], [5.818, 1.536, 5.47], [7.659, 10.104, 5.355], [1.819, 3.884, 8.071], [4.148, 8.184, 6.019], [5.887, 1.155, 8.671], [1.2, 8.951, 6.079], [4.926, 4.071, 5.917], [9.696, 1.158, 8.411], [5.078, 9.391, 5.43], [0.354, 5.258, 12.763], [7.239, 4.322, 11.784], [1.77, 10.483, 6.091], [5.759, 2.565, 7.88], [1.208, 7.808, 21.01], [4.184, 2.55, 24.22], [0.184, 9.554, 22.632], [6.542, 4.221, 20.986], [6.2, 2.649, 18.948], [5.164, 9.386, 20.554], [6.85, 7.8, 23.118], [9.449, 0.106, 15.558], [4.186, 6.049, 24.219], [3.041, 0.801, 24.642], [1.156, 2.645, 19.057], [5.483, 7.799, 24.59], [1.301, 0.835, 20.971], [0.186, 6.052, 22.632], [5.434, 9.553, 22.634], [4.375, 9.585, 16.53], [0.231, 4.3, 24.587], [7.96, 2.55, 22.829], [7.962, 6.05, 22.827], [5.137, 3.413, 17.25], [6.624, 7.791, 21.026], [6.727, 6.572, 15.758], [4.013, 4.379, 20.564], [5.146, 6.106, 20.596], [10.454, 7.931, 17.135], [3.993, 0.541, 20.34], [8.29, 4.3, 24.64], [0.113, 6.11, 20.492], [5.431, 2.551, 22.633], [3.042, 7.801, 24.641], [8.779, 2.531, 19.1], [3.915, 0.43, 14.068], [0.181, 2.549, 22.629], [9.436, 2.549, 24.217], [3.04, 4.301, 24.645], [4.098, 7.75, 20.309], [5.482, 4.299, 24.589], [9.438, 9.549, 24.22], [6.512, 0.863, 20.941], [9.435, 6.049, 24.217], [0.234, 0.801, 24.589], [7.705, 4.323, 19.268], [1.599, 4.3, 23.116], [2.712, 9.551, 22.83], [2.544, 4.208, 19.179], [5.434, 6.05, 22.632], [6.443, 9.434, 19.041], [9.25, 7.671, 20.579], [1.36, 4.401, 20.962], [8.292, 0.802, 24.644], [4.186, 9.551, 24.219], [6.849, 0.8, 23.119], [2.131, 7.653, 12.004], [10.443, 9.466, 20.476], [7.775, 7.75, 19.249], [3.705, 2.492, 18.847], [2.709, 2.551, 22.831], [2.713, 6.049, 22.83], [5.064, 2.469, 20.535], [5.482, 0.802, 24.591], [1.598, 0.8, 23.115], [2.322, 0.938, 19.193], [1.117, 9.814, 18.862], [7.961, 9.551, 22.836], [1.601, 7.8, 23.116], [9.289, 0.724, 20.735], [8.292, 7.798, 24.644], [0.233, 7.802, 24.588], [6.848, 4.3, 23.116], [8.926, 2.928, 15.712], [7.786, 0.694, 19.301], [10.262, 2.584, 20.543], [8.166, 1.371, 15.68], [8.843, 6.007, 18.453], [1.314, 5.89, 18.734], [0.476, 9.918, 16.812], [5.859, 5.803, 14.464], [7.064, 4.18, 17.278], [6.811, 1.399, 14.538], [7.434, 1.01, 17.245], [2.128, 0.831, 17.102], [5.414, 4.139, 15.136], [0.087, 10.171, 12.301], [0.287, 5.035, 16.288], [8.615, 5.142, 16.322], [8.944, 9.525, 18.886], [3.859, 4.785, 17.757], [2.572, 6.892, 16.356], [3.414, 0.234, 15.761], [1.164, 8.808, 13.373], [1.032, 6.524, 16.91], [4.368, 1.934, 16.096], [1.814, 9.772, 15.148], [0.477, 7.23, 14.604], [4.941, 2.32, 13.887], [4.508, 6.75, 14.182], [9.322, 4.465, 20.611], [6.428, 6.119, 19.116]]}, "structure_after_r2SCAN": {"cell_angstrom": [10.5, 10.5, 30.0], "elements": "Si O Si O O Si Si O Si O O O O Si O Si O O O O Si O Si O O Si Si Si O O O O Si O O Si O O O Si O O O Si O Si O O O O O O O Si Si O O O O O O O Si Si Si O Si O O Si O O O Hf O O O Hf Hf O Hf O O O O O O O O O O Hf O O O Hf O O O Hf O O O O O Hf O O O Hf O Hf O Hf Hf O Hf O O O O O Hf Hf O Hf Hf O O O Hf O Hf Hf O O Hf O O O Hf O Hf Hf Mo O O In Mo O O O O O O O In O O O Mo In Mo O O O In O O O", "tags": "00001100011011111111101000011110101011010100110101001100111000000000110012211121221212212221111111212211222122122122121112221111221221122122211111111111111111111111111111", "positions_angstrom": [[4.75, 7.036, 8.702], [2.42, 5.132, 5.956], [0.911, 1.338, 6.221], [9.968, 1.146, 5.452], [8.207, 0.99, 12.105], [7.383, 5.715, 9.338], [4.015, 5.354, 6.334], [6.361, 6.863, 8.912], [9.177, 10.267, 5.885], [10.163, 7.935, 9.793], [5.399, 0.784, 11.902], [8.077, 5.046, 8.055], [0.817, 2.875, 12.005], [4.081, 0.525, 10.94], [6.705, 4.536, 10.217], [9.071, 7.761, 10.94], [2.589, 4.169, 10.545], [9.586, 7.484, 12.456], [4.526, 0.683, 9.398], [2.091, 8.774, 9.521], [1.541, 4.714, 9.436], [4.184, 5.686, 7.943], [2.978, 8.242, 10.789], [8.884, 2.545, 8.167], [4.571, 6.675, 5.546], [6.017, 2.934, 6.309], [1.333, 4.062, 6.55], [6.811, 1.47, 11.493], [8.672, 5.754, 14.323], [6.506, 5.458, 12.707], [3.702, 9.551, 11.371], [9.097, 10.41, 7.525], [10.323, 4.117, 11.684], [2.568, 8.235, 5.565], [2.903, 1.567, 11.194], [8.727, 3.839, 7.194], [8.36, 9.206, 11.001], [6.949, 1.382, 9.882], [7.56, 3.459, 6.104], [9.95, 6.337, 13.592], [10.188, 4.301, 6.557], [6.424, 2.933, 12.167], [1.618, 2.688, 5.715], [0.97, 7.788, 8.918], [1.571, 6.281, 9.048], [9.306, 0.023, 11.348], [4.386, 8.223, 7.642], [8.724, 3.932, 11.879], [6.209, 0.022, 7.561], [9.751, 0.753, 9.961], [0.701, 8.116, 7.383], [10.209, 9.089, 5.365], [0.06, 4.485, 10.11], [2.43, 3.026, 11.716], [6.171, 10.5, 5.931], [0.667, 1.459, 7.821], [8.268, 6.445, 10.489], [3.344, 3.432, 12.963], [4.111, 7.252, 10.16], [5.818, 1.536, 5.47], [7.659, 10.104, 5.355], [1.819, 3.884, 8.071], [4.148, 8.184, 6.019], [5.887, 1.155, 8.671], [1.2, 8.951, 6.079], [4.926, 4.071, 5.917], [9.696, 1.158, 8.411], [5.078, 9.391, 5.43], [0.28, 5.242, 12.741], [7.166, 4.327, 11.749], [1.77, 10.483, 6.091], [5.759, 2.565, 7.88], [0.713, 7.994, 20.871], [3.661, 2.739, 24.09], [-0.34, 9.743, 22.502], [6.041, 4.395, 20.857], [5.775, 2.813, 18.826], [4.688, 9.568, 20.421], [6.327, 7.989, 22.988], [9.25, 0.284, 15.478], [3.663, 6.238, 24.089], [2.518, 0.99, 24.512], [0.706, 2.809, 18.883], [4.96, 7.988, 24.46], [0.826, 1.037, 20.847], [-0.337, 6.241, 22.502], [4.911, 9.742, 22.504], [4.271, 9.641, 16.349], [-0.292, 4.489, 24.457], [7.437, 2.739, 22.699], [7.439, 6.24, 22.697], [4.762, 3.574, 17.112], [6.126, 7.978, 20.898], [6.493, 6.674, 15.531], [3.525, 4.596, 20.412], [4.665, 6.306, 20.452], [10.133, 8.067, 16.973], [3.524, 0.719, 20.239], [7.767, 4.49, 24.51], [-0.365, 6.288, 20.323], [4.908, 2.741, 22.503], [2.519, 7.99, 24.511], [8.34, 2.719, 18.996], [3.681, 0.508, 13.953], [-0.342, 2.738, 22.499], [8.912, 2.738, 24.087], [2.516, 4.49, 24.515], [3.627, 7.943, 20.124], [4.958, 4.488, 24.46], [8.915, 9.738, 24.09], [6.03, 1.059, 20.823], [8.912, 6.238, 24.087], [-0.289, 0.99, 24.459], [7.258, 4.504, 19.178], [1.076, 4.49, 22.986], [2.189, 9.74, 22.7], [2.083, 4.389, 19.012], [4.911, 6.239, 22.502], [5.985, 9.634, 18.928], [8.759, 7.837, 20.48], [0.864, 4.553, 20.814], [7.769, 0.991, 24.514], [3.663, 9.74, 24.089], [6.326, 0.99, 22.989], [2.096, 7.629, 11.962], [9.96, 9.646, 20.35], [7.312, 7.938, 19.136], [3.264, 2.669, 18.745], [2.186, 2.74, 22.701], [2.19, 6.238, 22.7], [4.6, 2.67, 20.402], [4.959, 0.991, 24.461], [1.075, 0.989, 22.985], [1.888, 1.128, 19.083], [0.635, 10.04, 18.739], [7.438, 9.74, 22.706], [1.078, 7.99, 22.986], [8.818, 0.914, 20.628], [7.769, 7.987, 24.514], [-0.29, 7.991, 24.458], [6.325, 4.49, 22.986], [8.601, 3.08, 15.663], [7.339, 0.88, 19.212], [9.827, 2.777, 20.404], [7.924, 1.489, 15.601], [8.444, 6.189, 18.373], [0.905, 6.09, 18.626], [0.27, 10.015, 16.662], [5.582, 5.877, 14.294], [6.686, 4.37, 17.176], [6.608, 1.431, 14.419], [7.131, 1.144, 17.131], [1.977, 0.844, 17.016], [5.106, 4.253, 15.031], [0.043, 10.193, 12.278], [0.028, 5.11, 16.287], [8.321, 5.27, 16.258], [8.48, 9.686, 18.808], [3.441, 4.91, 17.597], [2.348, 7.069, 16.381], [3.244, 0.272, 15.648], [1.107, 8.789, 13.295], [0.748, 6.686, 16.727], [4.155, 1.998, 16.005], [1.645, 9.778, 15.066], [0.416, 7.199, 14.582], [4.799, 2.356, 13.819], [4.264, 6.85, 13.956], [8.846, 4.648, 20.512], [5.982, 6.292, 18.997]]}, "run_times": ["melt and quench of 2 cells with the learned potential PET-MAD, 64 runs (170 atoms): 1,964 to 9,350 s each on 4 vCPUs (AMD EPYC, Intel Xeon).", "r²SCAN relaxation, 128 runs (170 atoms): 116 to 1,309 s each on 16 vCPUs (AMD EPYC, Intel Xeon).", "HSE06 single point, 4 runs (170 atoms): 805 to 995 s each on 16 vCPUs (Intel Xeon)."]}